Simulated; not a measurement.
{"formula": "Ag2HgGeTe4", "space_group": "I-4", "property": "surface energy and band edges", "of": {"face": "(0 0 1)", "terminations": ["Ag (out of AgHg), with 2 Te at 1.62 Å beneath it as cut", "Hg (out of AgHg), with 2 Te at 1.62 Å beneath it as cut"]}, "method": {"name": "r²SCAN+rVV10 on a slab", "program": "dft"}, "notes": ["The cut shares one plane's atoms unevenly between the two sides, and a face that ends in a whole plane can have very different values.", "The cut breaks 4.9 Ag–Te (2.75 Å) and 4.9 Hg–Te (2.82 Å) bonds per nm², for the two new faces together.", "The slab's two sides differ, so its energy and stress are their means, and any pair of numbers is in the order of the terminations.", "The slab is bare and stoichiometric. A learned potential (PET-OMat) chose its cut.", "The values leave out spin–orbit coupling.", "The remaining notes are on the crystal's structure and ground state.", "r²SCAN+rVV10 puts Cu's and Ag's filled d levels too high, so such a compound's gap is typically 0.6 to 1.1 eV too narrow, and can close.", "With spin–orbit coupling a gap in r²SCAN+rVV10 is usually too narrow, so it needn't be nearer the real one than the gap without."], "caution": "Some of these results are doubtful; see the notes after them.", "values": {"mean_surface_energy_J_per_m2": null, "ionisation_energy_eV": null, "electron_affinity_eV": null}, "structure": {"cell": {"a": 6.38, "c": 12.457}, "sites": [["Ag", "2a", 0, 0, 0], ["Ag", "2c", 0, 0.5, 0.25], ["Hg", "2b", 0, 0, 0.5], ["Ge", "2d", 0, 0.5, 0.75], ["Te", "8g", 0.2333, 0.2568, 0.8696]], "relaxed_in": "r²SCAN+rVV10", "starting_structure": "a calculated one, made by putting other elements into a structure from the Materials Project or the Crystallography Open Database and relaxing it with the learned potential PET-OMat", "slab": {"atoms": 32, "thickness_A": 24.9, "surface_cell": {"a": 6.38, "b": 6.38, "gamma": 90.0}}}, "ground_state": {"method": "r²SCAN+rVV10", "program": "dft", "energy_above_hull_meV_per_atom": 7, "magnetic_order": "none"}, "notes_on_the_results": {"notes": ["As cut, the slab seems to have an electric field inside, from a polar cut or from charge that passes between its sides, and it wasn't relaxed. Another termination of this face needn't have one. Such a field tilts a slab's levels, and makes its energy depend on its thickness. So its figures are unreliable, and none is given as a value."], "on_the_method": {"known_error": "None applies, since it gives no value."}}, "run_times": {"this_property": ["The learned potential PET-OMat, first guess at the structure, which DFT may not use (8 atoms): 10 s on 4 vCPUs (AMD EPYC).", "The learned potential PET-OMat, screening and relaxations of candidate slabs, 5 runs (at most 128 atoms): from 60 s (1 face) to 3.1 min (14 faces) on 16 vCPUs, summing to 8.1 min.", "r²SCAN+rVV10 single point, 36 runs: from 12 s (24 atoms, 6 k-points, cell with vacuum) to 9.8 min (64 atoms, 36 k-points, cell with vacuum) on 16 vCPUs, summing to 68 min.", "r²SCAN+rVV10 single point, 5 runs (8 atoms): from 18 s (128 k-points) to 38 s (160 k-points) on 4 vCPUs (AMD EPYC), summing to 2.6 min.", "r²SCAN+rVV10 relaxation in a fixed cell, 9 runs (cell with vacuum): from 42 s (24 atoms, 9 k-points, 6 steps) to 4.2 min (80 atoms, 6 k-points, 8 steps) on 16 vCPUs (AMD EPYC), summing to 16 min.", "HSE06 single point with band energies, 2 runs (8 atoms, 75 k-points): 34 s (bands at 1 k-point) and 54 s (bands at 3 k-points) on 16 vCPUs (AMD EPYC).", "HSE06 single point (8 atoms, 75 k-points): 57 s on 16 vCPUs (AMD EPYC).", "r²SCAN+rVV10 single point with band energies (8 atoms, 75 k-points, bands at 1 k-point): 12 s on 4 vCPUs (AMD EPYC).", "r²SCAN+rVV10 single point with band energies, 3 runs (cell with vacuum): from 89 s (40 atoms, 16 k-points, bands at 17 k-points) to 4.4 min (80 atoms, 12 k-points, bands at 12 k-points) on 16 vCPUs (AMD EPYC), summing to 7.7 min.", "HSE06 single point, 2 runs (24 atoms, cell with vacuum): 2.0 min (6 k-points) and 2.6 min (9 k-points) on 16 vCPUs (AMD EPYC).", "Together these used 29 vCPU-hours.", "These runs were for 9 cuts of its faces together."]}}